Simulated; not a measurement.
{"formula": "Ga2Nb3S6", "space_group": "R32", "property": "optical response and colour of a metal", "method": {"name": "r²SCAN+rVV10", "program": "dft", "known_error": "In our tests on 21 metals, its reflectance near 633 nm missed the measured one by 4 percentage points in the median, but by 19 to 28 in copper, TiN and AuAl₂, and in an earlier test by 38 in VN."}, "notes": ["The spectrum is that of independent particles, without local fields or spin–orbit coupling. The free electrons' damping isn't calculated, but taken as 0.1 eV. The transitions between bands are smeared by 0.1 eV, and their lifetimes, which would smooth peaks and dips, are left out.", "A reflectance is a flat surface's at normal incidence, and the colour is that of its mirror reflection in daylight. They and ε are means over polarisations. The film is free-standing and has that mean ε, and the sunlight is AM1.5G. The sphere is far smaller than the wavelength, and a value for a range is a mean over photon energy.", "Local fields would change ε most for light polarised perpendicular to its layers.", "The lowest plasmon is taken as the first energy at which ε₁ rises through zero with an ε₂ under 2, or under 5 if that zero is sharp. The strongest peak of energy loss can lie far higher. Over 8 eV ε₁ often grazes zero, so the plasmon can be many eV wide, and another zero could have counted. Its energy hasn't been tested against measurement."], "structure": {"cell": {"a": 5.784, "c": 23.372}, "sites": [["Ga", "6c", 0, 0, 0.1431], ["Nb", "3a", 0, 0, 0], ["Nb", "6c", 0, 0, 0.3333], ["S", "18f", 0.0001, 0.3347, 0.0669]], "relaxed_in": "r²SCAN+rVV10", "starting_structure": "a calculated one, made by putting other elements into a structure from the Materials Project or the Crystallography Open Database and relaxing it with the learned potential PET-OMat"}, "values": {"unscreened_plasma_energy_of_free_electrons_eV": 2.22, "least_unscreened_plasma_energy_over_polarisations_eV": 0.38, "polarisation_of_plasmon_and_onset": "across c", "lowest_plasmon_eV": 20.23, "interband_onset_eV": null, "reflectance_percent": {"450 nm": 41, "550 nm": 40, "633 nm": 38, "650 nm": 37}, "permittivity_at_633_nm": {"ε1": 17, "ε2": 5.2}, "interband_ε2": {"0.5 eV": 5.8, "0.75 eV": 7.1, "1 eV": 0.89, "1.25 eV": 0.25, "1.5 eV": 0.54, "2 eV": 6.0, "3 eV": 12, "5 eV": 14}, "colour_CIELAB": {"L*": 69, "a*": 0, "b*": -1, "C*": 1}, "sunlight_absorbed_by_an_opaque_piece_percent": 66, "daylight_through_a_10_nm_film_percent": 36, "width_of_hyperbolic_range_eV": 0.34, "absorption_of_a_small_sphere_in_water_um2_per_um3": {"400 to 700 nm": 7.5, "700 to 1350 nm": 0.95}, "mean_interband_ε2_from_800_to_2500_nm": 2.5}, "ground_state": {"method": "r²SCAN+rVV10", "program": "dft", "energy_above_hull_meV_per_atom": 88, "magnetic_order": "none"}, "notes_on_the_results": {"notes": ["The free electrons' plasma energy is 2.22 eV (2.7 across c and 0.4 along c). The plasmon is given for light polarised across c, where the crystal conducts best. That polarisation's ε₁ first rises through zero at 0.82 eV, but with an ε₂ of 3.4 that is too damped to count as a plasmon. With such a loss a zero counts only if its width is under a fifth of its energy, and this one's width is 0.36 eV. The lowest zero that is sharp, or has little loss, is the plasmon at 20.23 eV.", "Up to 8 eV, the mean ε₂ of the transitions between bands has local peaks of 7.0 at 0.7 eV, 13 at 2.8 eV and 15 at 4.9 eV. For light polarised across c, the ε₂ of the transitions between bands is already over 1 at 0.3 eV, the lowest energy that is looked at, so no onset is given. But it falls under 1 higher up. Counting only energies below 5 eV, it stays there longest from 0.89 eV, and that stretch ends at 1.54 eV. A clear window, in which it stays under 1 just above the plasmon, is looked for only where the plasmon lies under 5 eV.", "At 633 nm, depending on the polarisation, it reflects 41% across c and 33% along c, a contrast of 8 points.", "Between 0.5 and 5 eV, a small sphere of it in water absorbs with its most prominent peak at 3.88 eV, where its cross-section for each volume is 31 μm² per μm³ and ε is 1.7 + 6.8i for the polarisation that absorbs most. The sphere's plasmon needs ε₁ near −3.5 and a small ε₂.", "From 0.3 eV, the lowest energy that is looked at, to 0.64 eV the crystal is hyperbolic: ε₁ is negative for one polarisation and positive for another, and in both larger in size than ε₂. The loss matters least at 0.35 eV, where ε is −42 + 18i across c and 21 + 8.6i along c. Its upper end is set by the negative ε₁, and just beyond it ε is −4.7 + 5.0i across c."]}, "run_times": {"this_property": ["r²SCAN+rVV10 single point with independent-particle optics (11 atoms, 320 k-points, 131 bands, k·p interpolation between the k-points): 97 s on 4 vCPUs (AMD EPYC)."]}}